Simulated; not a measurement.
{"material": "amorphous Y₂O₃", "defect": "Sr in place of Y", "method": "These results are calculated by density functional theory, in the hybrid HSE06 unless a key names another functional. The film is modelled by 6 periodic cells, with no surface, which were chosen from 12 for a low energy and a wide gap. First the learned potential PET-MAD-S 1.6 quenched them from the melt at about 600 K/ps, with springs to keep hot anions from pairing. r²SCAN then aged each by keeping whichever of over 100 local disturbances lowered it, and r²SCAN+rVV10 relaxed it to zero stress. Plain r²SCAN then relaxed its atoms once more. Each site is a random Y atom of a cell. The film only relaxes about the defect, and isn't melted or annealed with it, so an impurity that was there during growth may be bonded otherwise. Our plane-wave PAW DFT code relaxed each charge at fixed volume and spin, first in r²SCAN (500 eV) from distorted starts and from the neighbouring charges' structures, and then in HSE06 (450 eV) from the best of those, at the k-point (¼, ¼, ¼), with Γ too for the band edges. Spin–orbit coupling and zero-point motion are left out. Charged cells have Kumagai and Oba's correction, and vertical levels that of Gake et al., both in our own code, with the film's dielectric constants from perturbation theory in r²SCAN, at Γ in one to three of its cells.", "known_error": "In our tests, mostly on vacancies, H and main-group guests in oxides and nitrides, a site's thermodynamic level in HSE06 moved by 0.05 eV in VASP at the same structures (root mean square), by 0.2 in a cell four times as large, and by 0.2 with 60% more starts, which moved a mean of six sites by 0.1. Most hardly moved, and a few by 1 eV or more. Those starts moved HSE06's vertical levels by 0.4 eV, and formation energies in both HSE06 and r²SCAN by 0.2, apart from two sites in Si₃N₄. Where we compared them, HSE06's gaps of such cells lay from about 1.5 eV under measured ones (SiO₂ and AlN) to about 1 over (Nb₂O₅), so whether a level near an edge is in a real film's gap isn't settled.", "check_against_measurements": "In HSE06, eleven vertical levels in amorphous oxides were 0.9 eV from measured absorption, photoemission and detrapping energies (root mean square), which misses our bar of 0.6, though an absorption also has the attraction that these leave out. The error in a change was 1.2 eV, against 2.1 for predicting none. HSE06's thermodynamic levels in two silicate glasses failed against redox potentials in melts: under 80% of pairs were in order, and changes were worse than predicting none. A melt compensates each charge and these cells don't, and the errors follow the defect's charge, by about 1 eV for each unit.", "definitions": "A level is the Fermi level at which two relaxed charges are equal in energy, whatever barrier lies between them. A vertical level keeps the atoms of its first charge, and has no attraction between electron and hole. Each method's edges are its own highest filled and lowest empty levels of the same cell with nothing added. They can be tail states, and they and the film's own traps can lie on the miscoordinated atoms that a fast quench leaves. U is the level at which a charge gains an electron less that at which it loses one. It is given only at sites where every carrier is on or beside the defect, and the spin on the Sr changes in both steps with no bond between anions made or broken, so its mean needn't be the difference of the mean levels. A carrier counts as spread if under about half of it lies in a sphere of 15 atoms' volume. So small a cell can't hold a shallow, hydrogen-like state. A state with no unpaired electron is spin-restricted. Each method has its own state of each charge, which is the lowest that it found, except that one with a spread carrier has to be 0.7 eV lower to count, and one with a carrier trapped elsewhere 0.5 eV. Charges that weren't tried can be lower, as the film itself can trap further carriers. A bond is any contact within 0.45 Å of the covalent radii's sum that no third atom bridges at over 80°. Formation energies have the Fermi level at the method's own valence edge, and exchange atoms with fcc Sr and hcp Y. They leave out what the glass itself gained, where undoing the defect shows a gain. If the Sr held all the change, its formal valence would be the charge plus 3.", "charges_tried": ["0", "−1"], "sites": 6, "levels": [{"charges": "0/−1", "above_valence_edge_in_hse06_ev": {"mean": 1.02, "standard_deviation": 0.35, "sites": 6}, "below_conduction_edge_in_hse06_ev": {"mean": 4.17, "standard_deviation": 0.25, "sites": 6}, "above_valence_edge_by_site_in_hse06_ev": [1.32, 0.96, 1.49, 0.76, 0.54, 1.07], "above_valence_edge_where_all_carriers_are_on_or_beside_the_defect_in_hse06_ev": {"mean": 1.01, "standard_deviation": 0.39, "sites": 5}, "above_valence_edge_in_r2scan_ev": {"mean": 0.39, "standard_deviation": 0.26, "sites": 6}, "notes_on_hse06": ["At 5 of the 6 sites the spin changes on the atoms beside the Sr, and hardly on the Sr itself.", "At 1 of the 6 sites a carrier lies mainly on the film's atoms beyond the defect's first neighbours at charge 0, in a trap that the film has anyway or that the defect made."]}], "vertical_levels": [{"from_charge": "0", "to_charge": "−1", "above_valence_edge_in_hse06_ev": {"mean": 2.84, "standard_deviation": 0.58, "sites": 5}, "below_conduction_edge_in_hse06_ev": {"mean": 2.38, "standard_deviation": 0.46, "sites": 5}, "above_valence_edge_by_site_in_hse06_ev": [3.23, 2.71, 3.62, 2.44, 2.2, null], "notes_on_hse06": ["At 1 of the 6 sites there is no value, as a carrier lay away from the defect, the orbital nearest the gap wasn't the defect's, the changed state wasn't found on it, or a calculation failed. The mean leaves such sites out."]}, {"from_charge": "−1", "to_charge": "0", "above_valence_edge_in_hse06_ev": {"mean": -0.18, "sites": 1}, "below_conduction_edge_in_hse06_ev": {"mean": 5.4, "sites": 1}, "above_valence_edge_by_site_in_hse06_ev": [null, -0.18, null, null, null, null], "notes_on_hse06": ["At 5 of the 6 sites there is no value, as a carrier lay away from the defect, the orbital nearest the gap wasn't the defect's, the changed state wasn't found on it, or a calculation failed. The mean leaves such sites out.", "At 1 of the 6 sites it lies within the valence band."]}], "states_in_hse06": [{"charge": "0", "sites_by_where_its_carriers_lie": {"on or beside the defect": 5, "some trapped elsewhere in the film": 1}, "sites_where_it_is_the_lowest_of_the_charges_tried_somewhere_in_the_gap": 6, "sites_by_unpaired_electrons": {"1": 6}, "sites_by_element_with_most_spin": {"O": 6}, "the_guests_spin_and_bonds_are_of": "the 5 of these sites with no carrier elsewhere", "spin_on_the_added_Sr_where_the_state_has_unpaired_electrons": {"mean": 0.01, "standard_deviation": 0.01, "sites": 5}, "bonds_of_the_added_Sr": {"O": {"mean_number": 6.0, "mean_length_angstrom": 2.5}}, "formation_energy_in_r2scan_ev": {"mean": 4.17, "standard_deviation": 0.27, "sites": 6}}, {"charge": "−1", "sites_where_it_is_the_lowest_of_the_charges_tried_somewhere_in_the_gap": 6, "sites_by_unpaired_electrons": {"0": 6}, "bonds_of_the_added_Sr": {"O": {"mean_number": 5.8, "mean_length_angstrom": 2.48}}, "formation_energy_in_r2scan_ev": {"mean": 4.56, "standard_deviation": 0.29, "sites": 6}}], "film": {"cells": 6, "atoms_in_a_cell": {"O": 63, "Y": 42}, "atoms_of_all_its_cells_by_number_of_bonds_in_r2scan": {"O": {"3": 35, "4": 296, "5": 45, "6": 2}, "Y": {"5": 39, "6": 160, "7": 53}}, "density_in_r2scan_rvv10_g_per_cm3": 5.09, "static_dielectric_constant_in_r2scan": 17.94, "electronic_dielectric_constant_in_r2scan": 3.91, "gap_in_hse06_ev": 5.2, "gap_in_r2scan_ev": 4.19, "cells_found_to_trap_one_hole_stably_with_nothing_added_in_hse06": "6 of 6", "level_of_that_hole_above_valence_edge_in_hse06_ev": {"mean": 0.88, "standard_deviation": 0.12, "sites": 6}, "cells_found_to_trap_one_electron_stably_with_nothing_added_in_hse06": "6 of 6", "level_of_that_electron_above_valence_edge_in_hse06_ev": {"mean": 4.74, "standard_deviation": 0.13, "sites": 6}}, "run_times": ["a batch of r²SCAN relaxations in our DFT code, 57 runs (105 atoms): 16 to 871 s each on 16 vCPUs (AMD EPYC, Intel Xeon).", "a batch of r²SCAN single points in our DFT code, 6 runs (105 atoms): 10 to 14 s each on 16 vCPUs (AMD EPYC).", "a batch of HSE06 relaxations in our DFT code, 27 runs (105 atoms): 87 to 4,043 s each on 16 vCPUs (AMD EPYC, Intel Xeon).", "a batch of HSE06 single points in our DFT code, 11 runs (105 atoms): 34 to 435 s each on 16 vCPUs (AMD EPYC)."]}